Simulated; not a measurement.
{"fragment": "SiH3SiH2", "formula": "Si2H5", "covered_by": "Si*, 6 in the cell, or 5.4 a nm²", "face": "Mo(321)", "about": "Part of a network of reactions for the thermal atomic layer deposition of Mo on itself. The slab was cut from the crystal at rev-vdW-DF2's lattice (a = 3.149 Å), and is 8.2 Å thick, with its lowest 45% of atoms held. It has narrow (110) terraces, between close-packed steps. In rev-vdW-DF2's tests of this slab with Cl, CO and an adatom, a finer k-mesh than the energies' moved an energy of adsorption by up to 0.02 eV (0.9%), a wider cell (where the site was the same) by 0.010 eV (0.5%), and more held layers by 0.007 eV (0.4%), where the percentages are of those energies' mean size.", "method": "Plane-wave PAW DFT in our DFT code. rev-vdW-DF2 made the structures and vibrations, from starts that learned potentials proposed, and r²SCAN+rVV10, optB88-vdW and RPBE are single points on those structures. optB88-vdW is close kin to rev-vdW-DF2, so their agreement shows little. RPBE has no dispersion, so it binds large fragments too weakly, to the slab and to each other. A star marks what is adsorbed. Energies are electronic, with no zero-point energy unless they say so. PET-MAD ran with D3 dispersion. The slab is Mo66, with its lowest 30 atoms held, in a cell of 1.11 nm² by 25 Å, with a dipole correction. Its k-mesh is 2×2 shifted for structures and 3×3 for energies, which are extrapolated from a Gaussian smearing of 0.2 eV. Each energy had a search for lower electronic states. rev-vdW-DF2's also tested for a magnet, and the other methods have spin only where it found one. In a bond or a structure the slab's atoms are marked (s) and the layer's (l), and z is from the slab's highest atom under the layer alone. Atoms count as bonded within 1.22 times the sum of their covalent radii plus 0.1 Å, and hollows of different stacking aren't told apart. Wavenumbers are with the slab held still, so by the reduced mass the stretch of a bond to one of its atoms is too low, by up to about half where that atom is much the lighter. The layer is held still too, so the stretch of a heavy atom's bond to one of its light atoms can be several times too low. The layer serves as the surface. Its atoms stay near their places in the lowest arrangement found in which all touch the slab, and none of the slab's moves by over about 1.8 Å. Each energy is taken against that layer alone. Whatever the equation names is added to the whole layer. Whether such a layer would form, or last at a process's temperature, isn't tested here.", "the_layer_alone_in_rev-vdW-DF2": {"copies_by_their_bonds": {"Si to 6 Mo": 6}, "contacts_of_bonding_length_between_copies": {"Si–Si": 6}}, "known_errors": ["Against 9 binding energies of H, O and small molecules on Ru, Rh and Ir, derived from measurements, the mean absolute error was 0.33 eV (29% of the mean size) in rev-vdW-DF2, 0.49 (43%) in r²SCAN+rVV10, 0.33 (29%) in optB88-vdW and 0.29 (25%) in RPBE. In rev-vdW-DF2, all of them were too strong. RPBE's error is mostly that of NH₃ and two alkanes, which it binds too weakly or not at all. In rev-vdW-DF2, 7 differences between them of over 0.2 eV (0.61 on average) were 25% off, and 100% had the right sign. So rev-vdW-DF2 missed our pass mark (0.2 eV and 25%, with differences under 50% off and 85% right in sign). Trends between faces are barely tested. No measured case had a halogen, a precursor or a large ligand, or was on Mo or a compound.", "That check is of clean faces. Among spectators only two values were checked, water's binding among O on Ru and CO's barrier to burning among O on Rh (with 0.44 of a layer, against the measured 0.5), and the mean absolute error was 0.18 eV (20% of the mean size) in rev-vdW-DF2, 0.33 (37%) in r²SCAN+rVV10, 0.18 (21%) in optB88-vdW and 0.27 (30%) in RPBE. These are too few for a pass.", "A lower arrangement may exist. A fragment that is no step's reactant has seldom had such a start.", "Of 161 random states and tops on covered faces, a search twice as long from another seed found one lower by over 0.1 eV for 29 (18%), by 1.12 eV at most, and only a higher one for 25. It found one for 1 of the 2 that had none.", "In 14 random cases with no spin in the narrower cells, VASP's r²SCAN+rVV10 gave the saddles' heights over their two ends within 0.008 eV of this program's on average (1.0% of their mean size), and 0.04 eV at worst."], "search": "The learned potential PET-MAD relaxed 40 starts, and then 16 changes to the lowest. Another learned potential relaxed the lowest again, with more starts. DFT relaxed 2 of the proposed structures.", "reaction": "2 SiH4(g) → SiH3SiH2* + 1.5 H2(g)", "its_energy_eV": {"covered": {"rev-vdW-DF2": -2.92, "r²SCAN+rVV10": -3.17, "optB88-vdW": -2.64, "RPBE": -1.87, "range": "1.30 eV, 49% of their mean size (0.53 eV without RPBE)", "signs": "agree"}}, "in_rev-vdW-DF2": {"bonded": "Si to 3 Mo; H to 1 Mo (×2); Si to 2 Mo", "bonded_on_the_clean_face": "Si to 3 Mo (×2); H to 1 Mo (×3)", "bonds_to_the_slab_Å": {"Si1–Mo(s)": [2.53, 2.54, 2.55], "H2–Mo(s)": [1.86], "Si4–Mo(s)": [2.56, 2.66], "H7–Mo(s)": [1.89]}, "own_bonds_Å": {"Si1–H2": 1.68, "Si1–H3": 1.5, "Si4–H5": 1.5, "Si4–H6": 1.5, "Si4–H7": 1.66}, "bader_charge_e": -0.56, "bader_charges_e": {"Si1": 0.88, "H2": -0.56, "H3": -0.62, "Si4": 1.6, "H5": -0.65, "H6": -0.65, "H7": -0.57}, "work_function_eV": {"the_layer_alone": 4.76, "with_it": 4.77}, "wavenumbers_cm-1": "110 152 192 209 291 327 368 399 480 517 603 628 707 920 1207 1297 1348 1443 2091 2094 2118", "structure_Å": "Si1 0.00 0.00 1.58; H2 1.62 -0.39 1.79; H3 -0.39 -0.46 2.95; Si4 -1.46 2.47 2.24; H5 -0.82 3.09 3.45; H6 -2.43 1.45 2.76; H7 -2.52 3.70 1.91; Mo(s) -1.08 -0.40 -0.69; Mo(s) -0.05 2.11 0.14; Mo(s) 2.03 0.21 0.08; Mo(s) -2.04 3.95 0.11"}, "doubts": ["Some of these results are doubtful; see the notes after them."], "notes_on_the_results": {"doubts": ["SiH3SiH2* is 0.69 eV higher in rev-vdW-DF2 in the lowest pose found with no bond past the usual limit.", "In rev-vdW-DF2 4 of 6 starts of SiH3SiH2* on the clean face didn't stay as they were. The lowest of those became 2 SiH2* + H*, 0.03 eV below the given state, which may be short-lived."]}, "run_times": ["a search for a fragment's layers with the learned potential PET-MAD (92 atoms): 1,812 s on 16 vCPUs (AMD EPYC).", "anneals by molecular dynamics, and relaxations with a learned potential, and not DFT (72 atoms): 118 s on one shared H100.", "relaxations with a learned potential, and not DFT, 2 runs (72 to 79 atoms): 1 to 8 s each on one shared H100.", "rev-vdW-DF2 relaxation of a slab in our DFT code, 4 runs (72 to 79 atoms): 70 to 254 s each on 16 vCPUs (AMD EPYC, Intel Xeon).", "rev-vdW-DF2 single point on a slab in our DFT code, with a search for lower electronic states, 3 runs (72 to 79 atoms): 23 to 659 s each on 16 vCPUs (AMD EPYC, Intel Xeon).", "a search for a fragment's poses with the learned potential PET-MAD (79 atoms): 317 s on 16 vCPUs (Intel Xeon).", "r²SCAN+rVV10 single point on a slab in our DFT code, with a search for lower electronic states, 2 runs (72 to 79 atoms): 201 to 250 s each on 16 vCPUs (AMD EPYC).", "optB88-vdW single point on a slab in our DFT code, with a search for lower electronic states, 2 runs (72 to 79 atoms): 59 to 84 s each on 16 vCPUs (Intel Xeon).", "RPBE single point on a slab in our DFT code, with a search for lower electronic states, 2 runs (72 to 79 atoms): 57 to 94 s each on 16 vCPUs (AMD EPYC, Intel Xeon).", "rev-vdW-DF2 force constants of an adsorbate by finite differences in our DFT code, 2 runs (79 atoms): 246 to 972 s each on 16 vCPUs (AMD EPYC, Intel Xeon)."]}